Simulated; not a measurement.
{"formula": "CsSi2BO6", "space_group": "I4_1/acd", "property": "electric field gradients and quadrupole couplings", "method": {"name": "r²SCAN", "program": "dft", "known_error": "In our tests on 74 crystals, 83 quadrupole couplings of various elements lay typically 10% from the measured ones, and within 25% four times in five, though small ones can be far off."}, "notes": ["The gradients are for atoms at rest. Vzz is the tensor's principal value of largest size. A coupling is the size of eQVzz/h, for the isotope's tabulated quadrupole moment Q (Stone, IAEA, INDC(NDS)-0833, 2021). A site's number counts its element's sites in the structure's order.", "The remaining notes are on the crystal's structure and ground state.", "The gap in r²SCAN is typically 20 to 30% too narrow, by our tests."], "values": {"sites": {"Cs": {"Vzz_1e21_V_per_m2": 4.3, "asymmetry": 0.17, "isotope": "133Cs", "quadrupole_coupling_size_MHz": 0.357, "highest_NQR_line_MHz": 0.076}, "Si": {"Vzz_1e21_V_per_m2": 2.04, "asymmetry": 0.53}, "B": {"Vzz_1e21_V_per_m2": -0.191, "asymmetry": 0.18, "Vzz_axis": "at 39° to its shortest bond (to O)", "isotope": "11B", "quadrupole_coupling_size_MHz": 0.188, "highest_NQR_line_MHz": 0.094}, "O1": {"Vzz_1e21_V_per_m2": 8.93, "asymmetry": 0.15, "isotope": "17O", "quadrupole_coupling_size_MHz": 5.53, "highest_NQR_line_MHz": 1.65}, "O2": {"Vzz_1e21_V_per_m2": 9.84, "asymmetry": 0.21, "isotope": "17O", "quadrupole_coupling_size_MHz": 6.09, "highest_NQR_line_MHz": 1.81}, "O3": {"Vzz_1e21_V_per_m2": 9.29, "asymmetry": 0.3, "isotope": "17O", "quadrupole_coupling_size_MHz": 5.75, "highest_NQR_line_MHz": 1.7}}}, "structure": {"origin_choice": 2, "cell": {"a": 13.067, "c": 12.917}, "sites": [["Cs", "16f", 0.1234, 0.3734, 0.125], ["Si", "32g", 0.0912, 0.1155, 0.3367], ["B", "16f", 0.3352, 0.5852, 0.125], ["O", "32g", 0.0313, 0.1117, 0.8606], ["O", "32g", 0.1023, 0.1189, 0.2134], ["O", "32g", 0.1487, 0.0239, 0.396]], "relaxed_in": "r²SCAN", "starting_structure": "a measured one from the Crystallography Open Database"}, "ground_state": {"method": "r²SCAN", "program": "dft", "energy_above_hull_meV_per_atom": 0, "magnetic_order": "none"}, "notes_on_the_results": {"notes": ["By Löwdin's projections, B's p orbital along the axis of Vzz holds 0.59 electrons, and the two across it 0.58 each on average. These counts move charge from anions to cations, so they compare only between sites with like neighbours, and to about 0.03 electron. In our tests an imbalance of under 0.2 electron followed the gradient poorly."]}, "run_times": {"this_property": ["r²SCAN single point with electric field gradients (80 atoms, 32 k-points): 24 s on 16 vCPUs (AMD EPYC).", "r²SCAN single point (80 atoms, 32 k-points): 48 s on 16 vCPUs (AMD EPYC).", "Together these used 19 vCPU-minutes."]}}